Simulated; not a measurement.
{"formula": "Tl2MnSnI6", "space_group": "R3", "property": "effective masses", "method": {"name": "r²SCAN+U+rVV10 without spin–orbit coupling or phonons, as the bare bands' conductivity masses, averaged over each edge's carriers at 300 K", "program": "The DFT code and BoltzTraP2 26.3.1", "known_error": "We have no test on magnets, whose masses depend strongly on the functional and the U."}, "notes": ["A carrier's mass is the harmonic mean over directions.", "The distance to the next band is the least at one k-point, among the states within 0.1 eV of the edge.", "The masses are averaged over magnetic domains.", "Spin–orbit coupling on its heavy atoms can change the masses markedly.", "The moments are held in their order, which a real crystal may have lost at 300 K. Another order, even of nearly the same energy, can halve or double a heavy mass.", "These masses can depend strongly on the U, and with the same U two codes differed by a quarter in one of our tests. Real carriers in such a crystal may hop as small polarons, which are left out.", "The remaining notes are on the crystal's structure and ground state.", "In our tests on five chlorides and bromides, the gap in r²SCAN with a U was up to 1.5 eV too narrow.", "With spin–orbit coupling a gap in r²SCAN+U+rVV10 is usually too narrow, so it needn't be nearer the real one than the gap without.", "r²SCAN+U+rVV10 can choose the wrong magnetic order, or give one to a crystal that really has none."], "caution": "The crystal's structure or ground state is in some doubt; see the notes after the results.", "values": {"electron_mass_mₑ": 0.67, "electron_masses_by_direction_mₑ": {"in the ab plane": 0.76, "along c": 0.55}, "electron_density_of_states_mass_mₑ": 1.1, "effective_density_of_conduction_states_at_300_K_per_cm3": 2.8e+19, "distance_to_the_next_conduction_band_of_its_spin_eV": 0.38, "hole_mass_mₑ": 1.9, "hole_masses_by_direction_mₑ": {"in the ab plane": 1.9, "along c": 1.9}, "hole_density_of_states_mass_mₑ": 2.6, "effective_density_of_valence_states_at_300_K_per_cm3": 1e+20, "distance_to_the_next_valence_band_of_its_spin_eV": 0.08}, "structure": {"cell": {"a": 8.275, "c": 20.242}, "sites": [["Tl", "3a", 0, 0, 0], ["Tl", "3a", 0, 0, 0.4951], ["Mn", "3a", 0, 0, 0.7118], ["Sn", "3a", 0, 0, 0.2128], ["I", "9b", 0.0119, 0.415, 0.4561], ["I", "9b", 0.0841, 0.7299, 0.2934]], "relaxed_in": "r²SCAN+U+rVV10 (U = 1.7 eV on Mn)", "starting_structure": "a calculated one from the Alexandria database"}, "ground_state": {"method": "r²SCAN+U+rVV10", "program": "dft", "energy_above_hull_meV_per_atom": 61, "magnetic_order": "antiferromagnetic"}, "notes_on_the_results": {"notes": ["The magnetic cell is twice as large as the crystal's primitive cell. That folds the bands, so the next band can be the same one, brought from another wavevector.", "The remaining notes are on the crystal's structure and ground state.", "The ground state's band edges weren't searched for again with spin–orbit coupling, so its gap with that may be too wide."]}, "run_times": {"this_property": ["r²SCAN+U+rVV10 single point with band energies, 5 runs (20 atoms, 64 k-points, spin-polarised): from 2.1 min (bands at 38 k-points) to 12 min (bands at 267 k-points) on 16 vCPUs, summing to 37 min.", "BoltzTraP2, band interpolation and Boltzmann transport (20 atoms, 10 bands, 531 irreducible k-points): 4 s on 4 vCPUs (AMD EPYC).", "Together these used 10 vCPU-hours."]}}